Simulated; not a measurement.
{"formula": "ScFe2In", "space_group": "Pmma", "property": "magnetocrystalline anisotropy and orbital moments", "method": {"name": "r²SCAN with spin–orbit coupling, in the projected form, by second variation, summed by tetrahedra, without the spins' canting", "program": "dft", "known_error": "On 20 ferromagnetic metals in our tests, given their measured structures and orders, it had the measured easy direction for 16 and the anisotropy constant within a factor of two for 10, but another order can reverse its sign. r²SCAN has no unique form for spins that can tilt. On 60 random magnets with small cells, in the DFT code but with smearing, older PAW data and coarser k-meshes, the spin–orbit part in its multicollinear form, which we trust less, differed from the projected form's by a median of 21%, and had the other sign for 6."}, "notes": ["These values belong to the calculated collinear order, which may well not be the real one, and another order would have others.", "In the calculated order, spins are parallel out to 6.17 Å, and opposed in all of the Fe2–Fe2 pairs at 6.22 Å and in none of the Fe1–Fe1 pairs at 6.34 Å. An element's sites are numbered as they come in the structure. The real crystal's pattern can be another.", "The anisotropy is for 0 K, and includes the dipolar energy. We haven't tested the orbital moments against measurements.", "The remaining notes are on the crystal's structure and ground state.", "r²SCAN puts the magnetic metals Cr, Fe and Co too low in energy beside many of their compounds, so one that has been made can seem unstable, most of all where that element is among its competing phases.", "r²SCAN can give a metal moments that are too large, or that the real one lacks, and can choose the wrong order."], "caution": "The crystal's structure or ground state is in some doubt; see the notes after the results.", "structure": {"cell": {"a": 4.905, "b": 4.01, "c": 6.969}, "sites": [["Sc", "2e", 0.25, 0, 0.2886], ["Fe", "2b", 0, 0.5, 0], ["Fe", "2e", 0.25, 0, 0.9101], ["In", "2f", 0.25, 0.5, 0.6398]], "relaxed_in": "r²SCAN", "starting_structure": "a calculated one from the Alexandria database"}, "values": {"anisotropy_constant_MJ_per_m3": 0.89, "anisotropy_energy_meV_per_magnetic_atom": 0.19, "easy_axis": "c", "hard_axis": "b", "direction_is_clear_of_the_k_point_error": true, "orbital_moments_μB": {"spins along c": {"Sc": -0.004, "Fe1": 0.047, "Fe2": 0.053, "In": 0.002}, "spins along a": {"Sc": -0.002, "Fe1": 0.044, "Fe2": 0.05, "In": -0.001}}}, "ground_state": {"method": "r²SCAN", "program": "dft", "energy_above_hull_meV_per_atom": 78, "magnetic_order": "antiferromagnetic", "kind_of_order_is_decided_in_this_method": false}, "notes_on_the_results": {"notes": ["Spin–orbit coupling is added to the collinear state by second variation. In r²SCAN the spin moments within atomic spheres are Sc ±0.26, Fe1 ±2.59, Fe2 ±2.55, In ±0.04 μB.", "The easiest direction is c. Spins along a cost 0.191 meV per magnetic atom more, and along b, the hardest, 0.224. The barrier between the first two is K = 0.89 MJ/m³, to within about 0.02 from the k-points and how they are summed.", "In meV per magnetic atom, the energy along a less that along c is made of +0.330 from spin–orbit coupling in second variation with smearing, +0.008 from removing the smearing and −0.147 from the dipolar fields between the atoms (without a sample's shape). Half the change in each element's spin–orbit energy is Sc +0.001, Fe +0.294, In +0.029. That splits what two elements cause together equally between them, and would add up to the first part if second order were exact.", "Orbital moments are means over a site's atoms, projected on orthogonalised (Löwdin) atomic orbitals, in second variation, and positive where parallel to the atom's spin.", "The dipolar part is summed over the spin density of the run without spin–orbit coupling. It leaves out each atom's field on itself, taking an atom to be all the points that lie nearest to it. With touching spheres as the atoms, it would be −0.146 meV per magnetic atom, in place of −0.147.", "In its projected form, r²SCAN sees the spin density only along the direction that is being tested, so a tilt of the spins away from that direction has no exchange field. Symmetry lets the spins cant when they lie along some of these directions. The projected form leaves out the energy of that canting, which can exceed the whole anisotropy, and reverse its sign.", "The finest k-mesh has 1,152 points. The directions' energies are summed on it by tetrahedra, which have no smearing but converge more slowly with the k-mesh. The density, the spin and orbital moments and the elements' shares have a Gaussian smearing of 0.1 eV. The PAW data and the cutoff, of 561 eV, are the defaults of the DFT code.", "The remaining notes are on the crystal's structure and ground state.", "The magnetic order is undecided, since the lowest states are too close to rank with confidence."]}, "run_times": {"this_property": ["r²SCAN single point (16 atoms, 144 k-points, spin-polarised): 54 s on 8 vCPUs (Intel Xeon).", "NumPy and SciPy, dipolar sum over the spin density: 10 s on 8 vCPUs (Intel Xeon).", "r²SCAN single point with force-theorem magnetic anisotropy, continued from the converged state (16 atoms, 144 k-points, 1,152-point k-mesh for the non-self-consistent bands, spin-polarised): 15 min on 8 vCPUs (Intel Xeon).", "Together these used 2.2 vCPU-hours."]}}